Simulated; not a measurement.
{"formula": "Cs5AgPoO2", "space_group": "P4/mmm", "property": "spin–orbit splittings at the band edges", "method": {"name": "r²SCAN with spin–orbit coupling", "program": "dft", "known_error": "In our tests on 11 semiconductors with no atom heavier than tellurium, r²SCAN's split-off energies were typically 5% under the measured ones (in Carrier and Wei, arXiv:cond-mat/0403409), while its gaps are usually too narrow, and its spin splittings have had only one test against measurement (Sakano et al., arXiv:1205.3005)."}, "notes": ["The bands, and so the gap, were made self-consistent with spin–orbit coupling, with no atom moved.", "The crystal has an inversion, which with time reversal keeps every level twofold, so no band's spins are split.", "The remaining notes are on the crystal's structure and ground state.", "Nearly all the compounds of Po from which the hull is built are copies of like elements' compounds, so a missing competing phase is likelier than usual.", "r²SCAN+rVV10 puts Cu's and Ag's filled d levels too high, so such a compound's gap is typically 0.6 to 1.1 eV too narrow, and can close."], "values": {"r²SCAN_gap_without_the_coupling_eV": 1.33, "r²SCAN_gap_with_the_coupling_eV": 1.3, "valence_top_at": "Z", "conduction_bottom_at": "Γ", "valence_spin_splitting_meV": 0, "valence_spin_splitting_coefficient_α_eV_Å": 0, "conduction_spin_splitting_meV": 0, "conduction_spin_splitting_coefficient_α_eV_Å": 0}, "structure": {"cell": {"a": 5.939, "c": 9.857}, "sites": [["Cs", "1a", 0, 0, 0], ["Cs", "4i", 0, 0.5, 0.2696], ["Ag", "1b", 0, 0, 0.5], ["Po", "1c", 0.5, 0.5, 0], ["O", "2g", 0, 0, 0.2963]], "relaxed_in": "r²SCAN+rVV10", "starting_structure": "a guess, made by putting other elements into another crystal's structure, with its cell estimated from like compounds, by learned potentials and a fit to DFT's volumes"}, "ground_state": {"method": "r²SCAN+rVV10", "program": "dft", "energy_above_hull_meV_per_atom": 11, "magnetic_order": "none"}, "notes_on_the_results": {"notes": ["Without the coupling, neither edge is a threefold level that lies clear of the other bands, so no split-off energy is given."]}, "run_times": {"this_property": ["r²SCAN single point, 2 runs (9 atoms): 7 s (36 k-points) and 14 s (128 k-points) on 4 vCPUs (AMD EPYC).", "r²SCAN single point with band energies, 2 runs (9 atoms, 36 k-points): 8 s (bands at 12 k-points) and 12 s (bands at 42 k-points) on 4 vCPUs (AMD EPYC).", "r²SCAN+SOC single point with band energies (9 atoms, 36 k-points, with a search for the band edges over many further k-points): 2.8 min on 16 vCPUs (Intel Xeon).", "Together these used 47 vCPU-minutes."]}}